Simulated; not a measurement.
{"formula": "SrZn2F6", "space_group": "C2/m", "property": "relaxed structure and formation energy", "method": {"name": "r²SCAN", "program": "dft", "known_error": "On oxides and halides in our tests, it missed measured formation enthalpies by 0.07 eV per atom and volumes by 1% on average. Its competing phases and elements may have used any of our builds. Put on one zero, their energies agreed within 0.13 meV per atom in nine of ten, but about one magnetic run in fifty ended in another state."}, "notes": ["A learned potential took the relaxation's first steps, and DFT finished it. No distortion of lower symmetry was looked for, except any that an order of spins or orbitals brings, so the crystal may be unstable against one.", "The hull is built from a list of measured and predicted phases of these elements, in the same method. Most of those were relaxed by a learned potential and then loosely by DFT, which in a few left the potential's cell as it was.", "A label such as F1 counts that element's sites, in the structure's order.", "The formation energy is relative to fcc Sr (ferromagnetic in r²SCAN, unlike the real metal; the moments lower that metal by about 8 meV per Sr atom), hcp Zn and F₂ molecules.", "The gap of a halide in r²SCAN is typically 25 to 35% too narrow, by our tests."], "values": {"formation_energy_eV_per_atom": -3.113, "energy_above_hull_meV_per_atom": 28, "cohesive_energy_eV_per_atom": 4.23, "band_gap_eV": 5.18, "gap_is_direct": false, "least_direct_gap_eV": 5.48, "density_g_per_cm3": 4.19, "volume_Å3_per_atom": 14.63, "magnetic_order": "none", "dimensions_of_bonding": 3, "is_polar": false, "nearest_neighbours_Å": {"Zn–F": 1.96, "Sr–F": 2.42}, "neighbours": {"Sr": "6 F (2 at 2.42 and 4 at 2.45 Å) [SrF₆ octahedron, angles 70 to 110°; 2 more F at 3.03 Å]", "Zn": "6 F at 1.96 to 2.12 Å [ZnF₆ octahedron, angles 78 to 103°]", "F1": "2 Zn at 2.00 and 2.02 Å (101° apart) and 1 Sr at 2.42 Å", "F2": "3 Zn (2 at 2.06 and 1 at 2.12 Å)", "F3": "1 Zn at 1.96 Å and 2 Sr at 2.45 Å"}, "shortest_distances_of_other_pairs_Å": {"Zn–Zn": 3.1, "Sr–Zn": 3.79}, "lowest_mixture_of_other_formulas": [{"formula": "ZnF2", "space_group": "P4_2/mnm", "share_of_atoms": 0.667, "formation_energy_eV_per_atom": -2.591, "structure_is_from": "the Materials Project"}, {"formula": "SrF2", "space_group": "Fm-3m", "share_of_atoms": 0.333, "formation_energy_eV_per_atom": -4.24, "structure_is_from": "the Materials Project"}], "energy_above_that_mixture_meV_per_atom": 28}, "structure": {"cell": {"a": 10.188, "b": 4.01, "c": 7.389, "beta": 119.24}, "sites": [["Sr", "2a", 0, 0, 0], ["Zn", "4i", 0.1731, 0, 0.5931], ["F", "4i", 0.0175, 0, 0.6844], ["F", "4i", 0.2855, 0, 0.4154], ["F", "4i", 0.3422, 0, 0.877]], "relaxed_in": "r²SCAN", "before_relaxation": {"source": "a calculated one from the Alexandria database", "space_group": "C2/m", "cell": {"a": 10.447, "b": 4.067, "c": 7.482, "beta": 119.69}, "sites": [["Sr", "2a", 0, 0, 0], ["Zn", "4i", 0.1729, 0, 0.5947], ["F", "4i", 0.018, 0, 0.6856], ["F", "4i", 0.2832, 0, 0.4131], ["F", "4i", 0.344, 0, 0.8802]]}}, "notes_on_the_results": {"notes": ["Through its 6 F, Sr shares edges with 2 Sr, and corners with 8 Zn. Through its 6 F, Zn shares edges with 3 Zn, and corners with 4 Sr and 2 Zn (Zn–F–Zn 154°).", "Another structure of this formula, one from Alexandria in space group P-31m, lies 16 meV per atom below the crystal. That structure has a formation energy of −3.128 eV per atom and 14.1 Å³ per atom, and is listed with 9 atoms in its primitive cell. On its own mesh of k-points, that structure's gap is 5.4 eV in r²SCAN.", "No moments survive from a start with parallel spins.", "The band gap is indirect, from a point near k = (0.02, 0.47, −0.49) to Γ. The least direct gap lies at Γ. Here k is in the reciprocal axes of the conventional cell."]}, "run_times": {"relaxation_and_ground_state": ["The learned potential PET-MAD, first guess at the structure, which DFT may not use (9 atoms): 12 s on 4 vCPUs (AMD EPYC).", "r²SCAN single point, 2 runs (9 atoms): 12 s (72 k-points, spin-polarised) and 16 s (288 k-points) on 4 vCPUs (AMD EPYC).", "r²SCAN relaxation (9 atoms, 72 k-points, 5 steps): 10 s on 4 vCPUs (AMD EPYC).", "r²SCAN single point with band energies, 3 runs (9 atoms, 72 k-points): from 9 s (bands at 20 k-points) to 15 s (bands at 132 k-points) on 4 vCPUs (AMD EPYC), summing to 33 s.", "Together these used 5.5 vCPU-minutes."]}}